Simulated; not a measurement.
{"formula": "TiSi2", "space_group": "P6_222", "property": "surface energy and work function", "of": {"face": "(1 0 -1 0)", "termination": "half a plane of Ti, with 2 Si at 0.66 Å beneath it as cut"}, "method": {"name": "r²SCAN on a slab", "program": "dft", "known_error": "In our r²SCAN tests, work functions were 0.2 eV too low on average and up to 0.7 (37 faces of 16 crystals), and five elements' mean surface energies within 21% of measurement; compounds' are untested."}, "notes": ["The surface stress is rough: in our test on one face of a metal, it went from 0.8 to 1.9 N/m with the mesh and the thickness.", "The cut leaves half of one plane on each side, and a face that ends in a whole plane can have very different values.", "The cut breaks 29.2 Ti–Si (2.58 to 2.76 Å), 22.7 Si–Si (2.55 to 2.76 Å) and 6.5 Ti–Ti (3.21 Å) bonds per nm², for the two new faces together.", "The slab is bare and stoichiometric. A learned potential (PET-OMat) chose its cut and starting positions, from which r²SCAN relaxed it. A reconstruction may have been missed, and no other thickness was tried."], "values": {"surface_energy_J_per_m2": 1.92, "work_function_eV": 3.83, "tensile_surface_stress_averaged_over_directions_N_per_m": 0.4, "outer_atoms_move_out_from_slab_middle_A": {"Ti": -0.24}}, "measured": ["Measured on TiSi2 (Fddd): work function 4 eV (approximate mid-value of reported values).", "Measured on TiSi2 (Fddd): work function 3.95 eV."], "structure": {"cell": {"a": 4.708, "c": 6.555}, "sites": [["Ti", "3c", 0.5, 0, 0], ["Si", "6i", 0.1615, 0.323, 0]], "relaxed_in": "r²SCAN", "starting_structure": "a calculated one from the Materials Cloud three-dimensional crystals database, as copied in the data set Massive Atomic Diversity", "slab": {"atoms": 54, "thickness_A": 12.2, "surface_cell": {"a": 4.71, "b": 13.11, "gamma": 90.0}}}, "ground_state": {"method": "r²SCAN", "program": "dft", "energy_above_hull_meV_per_atom": 38, "magnetic_order": "none"}, "notes_on_the_results": {"notes": ["Another cut of this face gives 1.96 J/m², as the mean of its two sides.", "The remaining notes are on the crystal's structure and ground state.", "The crystal lies 38 meV per atom above another structure of this formula, one from the Materials Project in space group Cmcm."]}, "run_times": {"this_property": ["The learned potential PET-OMat, first guess at the structure, which DFT may not use (9 atoms): 8 s on 4 vCPUs (Intel Xeon).", "The learned potential PET-OMat, screening and relaxations of candidate slabs, 3 runs (at most 112 atoms): from 23 s (1 face) to 5.4 min (14 faces) on 16 vCPUs, summing to 6.6 min.", "r²SCAN relaxation in a fixed cell, 5 runs (cell with vacuum): from 12 s (18 atoms, 64 k-points, 6 steps) to 53 s (54 atoms, 24 k-points, 7 steps) on 16 vCPUs (AMD EPYC), summing to 3.0 min.", "r²SCAN single point, 6 runs: from 12 s (18 atoms, 144 k-points, cell with vacuum) to 47 s (27 atoms, 84 k-points, cell with vacuum) on 16 vCPUs (AMD EPYC), summing to 3.6 min.", "r²SCAN single point, 3 runs (9 atoms): from 14 s (1,440 k-points) to 99 s (1,596 k-points) on 4 vCPUs (AMD EPYC), summing to 2.7 min.", "Together these used 3.7 vCPU-hours.", "These runs were for 5 cuts of its faces together."]}}